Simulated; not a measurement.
{"formula": "NiPd4Cu4", "space_group": "I4/mmm", "property": "relaxed structure and formation energy", "method": {"name": "r²SCAN", "program": "dft", "known_error": "On magnetic metals in our tests, it missed measured formation enthalpies by 0.08 eV per atom and volumes by 2% on average. Its competing phases and elements may have used any of our builds. Put on one zero, their energies agreed within 0.13 meV per atom in nine of ten, but about one magnetic run in fifty ended in another state."}, "notes": ["A learned potential took the relaxation's first steps, and DFT finished it. No distortion of lower symmetry was looked for, except any that an order of spins or orbitals brings, so the crystal may be unstable against one.", "The hull is built from a list of measured and predicted phases of these elements, in the same method. Most of those were relaxed by a learned potential and then loosely by DFT, which in a few left the potential's cell as it was.", "In our tests the cohesive energies of 22 transition metals missed by 0.4 eV per atom on average, and a compound carries its elements' errors in proportion.", "The states at the Fermi level are averaged over about 0.1 eV.", "The formation energy is relative to ferromagnetic fcc Ni, fcc Pd (ferromagnetic in r²SCAN, unlike the real metal; the moments lower that metal by about 10 meV per Pd atom) and fcc Cu.", "Our list of phases has no other structure of this formula, so none was compared.", "r²SCAN can give a metal moments that are too large, or that the real one lacks, and can choose the wrong order."], "structure": {"cell": {"a": 7.841, "c": 3.813}, "sites": [["Ni", "2a", 0, 0, 0], ["Pd", "8i", 0.3205, 0, 0], ["Cu", "8h", 0.3374, 0.3374, 0]], "relaxed_in": "r²SCAN", "before_relaxation": {"source": "a calculated one from the Alexandria database", "space_group": "I4/mmm", "cell": {"a": 7.945, "c": 3.84}, "sites": [["Ni", "2a", 0, 0, 0], ["Pd", "8i", 0.3215, 0, 0], ["Cu", "8h", 0.3377, 0.3377, 0]]}}, "values": {"formation_energy_eV_per_atom": -0.066, "energy_above_hull_meV_per_atom": 44, "cohesive_energy_eV_per_atom": 4.14, "band_gap_eV": 0.0, "states_at_fermi_level_per_eV_per_atom": 0.42, "unenhanced_sommerfeld_coefficient_mJ_per_K2_per_mol_of_atoms": 0.99, "density_g_per_cm3": 10.46, "volume_Å3_per_atom": 13.03, "magnetic_order": "antiferromagnetic", "kind_of_order_is_decided_in_this_method": true, "net_moment_μB_per_formula_unit": 0.0, "dimensions_of_bonding": 3, "is_polar": false, "nearest_neighbours_Å": {"Ni–Pd": 2.51, "Cu–Cu": 2.55}, "neighbours": {"Ni": "4 Pd at 2.51 Å and 8 Cu at 2.62 Å [cuboctahedron]", "Pd": "1 Ni at 2.51 Å, 6 Cu (4 at 2.61 and 2 at 2.65 Å) and 5 Pd (4 at 2.76 and 1 at 2.81 Å) [cuboctahedron]", "Cu": "4 Cu (2 at 2.55 and 2 at 2.72 Å), 6 Pd (4 at 2.61 and 2 at 2.65 Å) and 2 Ni at 2.62 Å [cuboctahedron]"}, "shortest_distances_of_other_pairs_Å": {"Ni–Ni": 3.81}, "lowest_mixture_of_other_formulas": [{"formula": "PdCu", "space_group": "Pm-3m", "share_of_atoms": 0.889, "formation_energy_eV_per_atom": -0.124, "structure_is_from": "the Materials Project"}, {"formula": "Ni", "share_of_atoms": 0.111}], "energy_above_that_mixture_meV_per_atom": 44}, "run_times": {"relaxation_and_ground_state": ["The learned potential PET-OMat, first guess at the structure, which DFT may not use (9 atoms): 13 s on 4 vCPUs (AMD EPYC).", "r²SCAN single point, 5 runs: from 9 s (9 atoms, 81 k-points, spin-polarised) to 38 s (18 atoms, 180 k-points, spin-polarised, light settings) on 4 vCPUs (AMD EPYC), summing to 87 s.", "r²SCAN single point, 7 runs (spin-polarised): from 15 s (9 atoms, 1,029 k-points) to 2.3 min (36 atoms, 320 k-points) on 16 vCPUs (AMD EPYC), summing to 5.0 min.", "r²SCAN relaxation, 3 runs (spin-polarised): from 13 s (9 atoms, 320 k-points, 5 steps) to 2.8 min (36 atoms, 320 k-points, 4 steps) on 16 vCPUs (AMD EPYC), summing to 3.4 min.", "r²SCAN single point with band energies (18 atoms, 640 k-points, bands at 118 k-points, spin-polarised): 67 s on 16 vCPUs (AMD EPYC).", "Together these used 2.6 vCPU-hours."]}}